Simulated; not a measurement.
{"formula": "Na3Sr2US6", "space_group": "C2/m", "property": "relaxed structure and formation energy", "method": {"name": "r²SCAN+rVV10", "program": "dft", "known_error": "On compounds of Pa to Cm in our tests, with or without rVV10, it missed over 50 measured formation enthalpies by 0.07 to 0.08 eV per atom and 147 volumes by 2.2% on average. Its competing phases and elements may have used any of our builds. Put on one zero, their energies agreed within 0.13 meV per atom in nine of ten, but about one magnetic run in fifty ended in another state."}, "notes": ["A learned potential took the relaxation's first steps, and DFT finished it. No distortion of lower symmetry was looked for, except any that an order of spins or orbitals brings, so the crystal may be unstable against one.", "The values with spin–orbit coupling rest on a further run, with no atom moved and the spins started along c. All the others leave it out. With Pa to Cm we haven't tested the coupling's effect on the formation energy against measurement, and it can differ much between functionals and between programs.", "The hull is built from a list of measured and predicted phases of these elements, in the same method. Most of those were relaxed by a learned potential and then loosely by DFT, which in a few left the potential's cell as it was.", "In our tests the cohesive energies of Th to Cm missed by up to 1 eV per atom.", "A label such as Na1 counts that element's sites, in the structure's order.", "The formation energy is relative to bcc Na, fcc Sr (ferromagnetic in r²SCAN+rVV10, unlike the real metal; the moments lower that metal by about 8 meV per Sr atom), α-U and orthorhombic S₈.", "Our list of phases has no other structure of this formula, so none was compared.", "A partly filled 5f shell has several states in r²SCAN, and a calculation can end in one that is up to 0.1 eV per atom above the lowest, with another gap and another ranking of the magnetic orders.", "The moments on uranium are the spins alone, without the orbital moment, which opposes the spin and is usually as large or larger. The real moments on uranium, and their order, may be quite different, or they may vanish.", "Uranium has no stable isotope, so this crystal is radioactive.", "Its gap is called direct or indirect in the zone of the magnetic cell, which is twice as large as the crystal's primitive cell and folds its bands. r²SCAN puts the filled 5f levels of uranium too high and the empty ones too low, so the real gap may be much wider than r²SCAN's.", "With spin–orbit coupling a gap in r²SCAN+rVV10 is usually too narrow, so it needn't be nearer the real one than the gap without.", "r²SCAN+rVV10 can choose the wrong magnetic order, or give one to a crystal that really has none."], "structure": {"cell": {"a": 7.184, "b": 12.439, "c": 6.955, "beta": 110.47}, "sites": [["Na", "2a", 0, 0, 0], ["Na", "4g", 0, 0.3334, 0], ["Sr", "4h", 0, 0.167, 0.5], ["U", "2d", 0, 0.5, 0.5], ["S", "4i", 0.2775, 0, 0.7299], ["S", "8j", 0.2305, 0.3491, 0.7379]], "relaxed_in": "r²SCAN+rVV10", "before_relaxation": {"source": "a calculated one from the Alexandria database", "space_group": "C2/m", "cell": {"a": 7.24, "b": 12.556, "c": 7.072, "beta": 110.17}, "sites": [["Na", "2a", 0, 0, 0], ["Na", "4g", 0, 0.3369, 0], ["Sr", "4h", 0, 0.1673, 0.5], ["U", "2d", 0, 0.5, 0.5], ["S", "4i", 0.2762, 0, 0.7253], ["S", "8j", 0.2277, 0.3501, 0.7337]]}}, "values": {"formation_energy_eV_per_atom": -1.884, "energy_above_hull_meV_per_atom": 0, "cohesive_energy_eV_per_atom": 4.53, "band_gap_eV": 1.51, "gap_is_direct": true, "least_direct_gap_eV": 1.51, "density_g_per_cm3": 3.85, "volume_Å3_per_atom": 24.26, "magnetic_order": "antiferromagnetic", "kind_of_order_is_decided_in_this_method": true, "net_moment_μB_per_formula_unit": 0.0, "formation_energy_with_spin_orbit_eV_per_atom": -1.892, "band_gap_with_spin_orbit_eV": 1.26, "dimensions_of_bonding": 3, "is_polar": false, "nearest_neighbours_Å": {"U–S": 2.63, "Na–S": 2.85, "Sr–S": 2.94}, "neighbours": {"Na1": "6 S (4 at 2.85 and 2 at 3.18 Å) [NaS₆ octahedron, uneven bonds, angles 82 to 98°]", "Na2": "6 S (2 at 2.87, 2 at 2.88 and 2 at 3.12 Å) [NaS₆ octahedron, angles 81 to 93°]", "Sr": "6 S (2 at 2.94, 2 at 2.95 and 2 at 2.96 Å) [SrS₆ octahedron, angles 79 to 96°]", "U": "6 S (2 at 2.63 and 4 at 2.66 Å) [US₆ octahedron]", "S1": "1 U at 2.63 Å, 3 Na (2 at 2.88 and 1 at 3.18 Å) and 2 Sr at 2.94 Å", "S2": "1 U at 2.66 Å, 3 Na (1 at 2.85, 1 at 2.87 and 1 at 3.12 Å) and 2 Sr at 2.95 and 2.96 Å"}, "lowest_mixture_of_other_formulas": [{"formula": "Na3US4", "space_group": "P2/c", "share_of_atoms": 0.667, "formation_energy_eV_per_atom": -1.58, "structure_is_from": "Alexandria"}, {"formula": "SrS", "space_group": "Fm-3m", "share_of_atoms": 0.333, "formation_energy_eV_per_atom": -2.489, "structure_is_from": "the Materials Project"}], "energy_above_that_mixture_meV_per_atom": 0}, "notes_on_the_results": {"notes": ["The lowest orders that were compared lie within 1 meV per magnetic atom of each other, so in this method the crystal would order only below about 10 K, if at all, unless other pairs of spins couple more strongly.", "Through its 6 S, each Na shares edges with 6 Na, 4 Sr and 2 U, and corners with 4 Sr and 2 U. Through its 6 S, Sr shares edges with 6 Na, 3 Sr and 3 U, and corners with 6 Na. Through its 6 S, U shares edges with 6 Na and 6 Sr, and corners with 6 Na."]}, "run_times": {"relaxation_and_ground_state": ["The learned potential PET-OMat, first guess at the structure, which DFT may not use (12 atoms): 9 s on 4 vCPUs (AMD EPYC).", "r²SCAN+rVV10 single point, 7 runs (12 atoms): from 12 s (3×3×3 k-mesh, light settings) to 31 s (36 k-points, spin-polarised) on 4 vCPUs (Intel Xeon), summing to 2.2 min.", "r²SCAN+rVV10 single point, 8 runs (spin-polarised): from 7 s (24 atoms, 18 k-points, light settings) to 35 s (24 atoms, 80 k-points) on 16 vCPUs, summing to 1.9 min.", "r²SCAN+rVV10 relaxation (12 atoms, 36 k-points, spin-polarised, 7 steps): 56 s on 16 vCPUs (Intel Xeon).", "r²SCAN+rVV10 single point with band energies, 3 runs (24 atoms, spin-polarised): from 16 s (12 k-points, bands at 9 k-points) to 64 s (80 k-points, bands at 26 k-points) on 16 vCPUs, summing to 2.0 min.", "r²SCAN+rVV10+SOC single point with band energies, 2 runs (24 atoms, 12 k-points): 35 s (with a search for the band edges over many further k-points) and 1.8 min (bands at 9 k-points) on 16 vCPUs.", "Together these used 2.1 vCPU-hours."]}}